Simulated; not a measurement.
{"formula": "Zr5RuCu4", "space_group": "P4/mmm", "property": "Bader charges", "method": {"name": "r²SCAN, with Bader's analysis of the density", "program": "our DFT code", "known_error": "In our tests on over 100 crystals, our DFT code's and VASP's mean charges of an element differed by 0.01 e in the median, and by about 0.3 e at most, in perchlorates, where our DFT code's match a calculation with all the electrons."}, "notes": ["Sites are numbered by element in the order of the structure's list, and are given only where an element's atoms differ by 0.05 e or more.", "A Bader charge is not an oxidation state: in a salt it's usually smaller, and in an alloy it also counts how the atoms share the space.", "Our own script averages the atoms' charges, and gives any maximum of the density on a bond between two like atoms of a non-metal or metalloid to those atoms.", "Electrons between the atoms, as in an electride, count as an atom's unless the density has a maximum there.", "The remaining notes are on the crystal's structure and ground state.", "r²SCAN can give a metal moments that are too large, or that the real one lacks, and can choose the wrong order."], "caution": "The crystal's structure or ground state is in some doubt; see the notes after the results.", "values": {"mean_charges_e": {"Zr": 1.32, "Ru": -1.64, "Cu": -1.24}, "charges_of_unlike_sites_e": {"Zr1": 1.26, "Zr2": 1.24, "Zr3": 1.43}, "mean_basin_volumes_Å3": {"Zr": 15.2, "Ru": 22.2, "Cu": 18.8}}, "structure": {"cell": {"a": 3.262, "c": 16.297}, "sites": [["Zr", "1a", 0, 0, 0], ["Zr", "2g", 0, 0, 0.2008], ["Zr", "2g", 0, 0, 0.4002], ["Ru", "1d", 0.5, 0.5, 0.5], ["Cu", "2h", 0.5, 0.5, 0.0984], ["Cu", "2h", 0.5, 0.5, 0.3026]], "relaxed_in": "r²SCAN", "starting_structure": "a calculated one from the Alexandria database"}, "ground_state": {"method": "r²SCAN", "program": "our DFT code", "energy_above_hull_meV_per_atom": 46, "magnetic_order": "ferromagnetic", "kind_of_order_is_decided_in_this_method": false}, "notes_on_the_results": {"notes": ["The remaining notes are on the crystal's structure and ground state.", "The magnetic order is undecided, since the lowest states are too close to rank with confidence."]}, "run_times": {"this_property": ["Our DFT code, r²SCAN single point with Bader charges (10 atoms, 484 k-points, spin-polarised): 72 s on 4 vCPUs (AMD EPYC)."]}}